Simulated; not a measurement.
{"formula": "CrMoTe4", "space_group": "P1", "property": "band gap", "method": {"name": "HSE06, without phonons or spin–orbit coupling", "program": "dft", "known_error": "In our tests HSE06 left no gap in two magnets that are measured to have one of about 1 eV or more."}, "notes": ["The calculation keeps the crystal's symmetry, so it could miss a gap that needs orbitals or charges to order, or atoms to pair.", "Spin–orbit coupling, which is left out, can open a gap in a partly filled 4d or 5d shell.", "The remaining notes are on the crystal's structure and ground state.", "r²SCAN+rVV10 can give a metal moments that are too large, or that the real one lacks, and can choose the wrong order."], "caution": "The crystal's structure or ground state is in some doubt; see the notes after the results.", "structure": {"cell": {"a": 7.54, "b": 9.137, "c": 9.824, "alpha": 77.99, "beta": 83.17, "gamma": 71.49}, "sites": [["Cr", "1a", 0, 0, 0], ["Cr", "1a", 0.2376, 0.7572, 0.7592], ["Cr", "1a", 0.4896, 0.495, 0.5042], ["Cr", "1a", 0.7379, 0.2539, 0.2549], ["Mo", "1a", 0.1401, 0.8368, 0.4035], ["Mo", "1a", 0.3828, 0.587, 0.1732], ["Mo", "1a", 0.6155, 0.3683, 0.9328], ["Mo", "1a", 0.9162, 0.0606, 0.6452], ["Te", "1a", 0.0597, 0.1587, 0.3928], ["Te", "1a", 0.066, 0.6914, 0.0129], ["Te", "1a", 0.1603, 0.5328, 0.3994], ["Te", "1a", 0.2134, 0.0581, 0.7641], ["Te", "1a", 0.3101, 0.4509, 0.7595], ["Te", "1a", 0.3139, 0.9095, 0.1498], ["Te", "1a", 0.4063, 0.289, 0.1514], ["Te", "1a", 0.4641, 0.79, 0.5275], ["Te", "1a", 0.5506, 0.6773, 0.9055], ["Te", "1a", 0.5753, 0.1818, 0.5075], ["Te", "1a", 0.6759, 0.0649, 0.88], ["Te", "1a", 0.7087, 0.5525, 0.2739], ["Te", "1a", 0.7909, 0.3874, 0.6619], ["Te", "1a", 0.8161, 0.9441, 0.2495], ["Te", "1a", 0.9175, 0.7748, 0.6434], ["Te", "1a", 0.9588, 0.3025, 0.0224]], "relaxed_in": "r²SCAN+rVV10", "starting_structure": "a calculated one from the Alexandria database"}, "values": {"band_gap_eV": 0.0}, "ground_state": {"method": "r²SCAN+rVV10", "program": "dft", "energy_above_hull_meV_per_atom": 103, "band_gap_eV": 0.0, "band_gap_with_spin_orbit_eV": 0.0, "magnetic_order": "ferrimagnetic"}, "notes_on_the_results": {"notes": ["Neither spin has a gap at the Fermi level in HSE06.", "The remaining notes are on the crystal's structure and ground state.", "The crystal's relaxation began in space group Cm with 6 atoms in the primitive cell, and didn't keep that symmetry.", "Another structure of this formula, one built by analogy in space group P-6m2, lies 26 meV per atom below the crystal."]}, "run_times": {"this_property": ["HSE06 single point with band energies, 2 runs (24 atoms, 18 k-points, bands at 13 k-points, spin-polarised): 3.7 to 4.0 min each on 32 vCPUs (AMD EPYC).", "PBEsol+U single point, 7 runs (24 atoms, 6 k-points, spin-polarised): 26 to 38 s each on 4 vCPUs (AMD EPYC), summing to 3.8 min.", "PBEsol+U search for the lowest filling of the orbitals (24 atoms, 6 k-points, spin-polarised, light settings): 2.4 min on 4 vCPUs (AMD EPYC).", "Together these used 4.5 vCPU-hours."]}}